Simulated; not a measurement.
{"formula": "InTaO4", "space_group": "P2/c", "property": "Raman spectrum", "method": {"name": "harmonic modes at Γ, from force constants, Born charges and Raman tensors by perturbation theory in r²SCAN, with Placzek's formula for a powder's areas at 532 nm and 300 K, off resonance", "program": "The DFT code, with our own scripts for the modes, their symmetries and their areas", "known_error": "In our tests on 40 insulators, half of 110 measured Raman lines were met within 1.4%, and nine in ten within 7%; the line of largest area was the one that is measured strongest in 8 of 10 crystals (whose spectra we took from memory), and no efficiency was set against a measured one."}, "notes": ["Strongest means of largest area. Widths aren't calculated, and a narrow line may stand taller.", "The values leave out spin–orbit coupling.", "The remaining notes are on the crystal's structure and ground state.", "In a wide-gap oxide of Ti, V, Nb, Ta, Mo or W, the gap in r²SCAN is typically 0 to 15% below the measured edge of absorption, by our tests."], "caution": "Some of these results are doubtful; see the notes after them.", "values": {"lines_allowed_by_symmetry": 18, "strongest_line_cm-1": 361, "strongest_line_percent_of_area": 15, "strongest_line_efficiency_1e-9_per_cm_per_sr": 94, "total_efficiency_1e-9_per_cm_per_sr": 650, "lines": [{"frequency_cm-1": 108, "symmetry": "Bg", "area_percent_of_strongest": 48, "kinetic_energy_and_motion": "Ta 69%, In 26%"}, {"frequency_cm-1": 218, "symmetry": "Ag", "area_percent_of_strongest": 54, "kinetic_energy_and_motion": "In 50%, Ta 43%"}, {"frequency_cm-1": 276, "symmetry": "Ag", "area_percent_of_strongest": 61, "kinetic_energy_and_motion": "O 96%"}, {"frequency_cm-1": 361, "symmetry": "Ag", "area_percent_of_strongest": 100, "kinetic_energy_and_motion": "O 99%"}, {"frequency_cm-1": 410, "symmetry": "Ag", "area_percent_of_strongest": 59, "kinetic_energy_and_motion": "O 97%"}, {"frequency_cm-1": 517, "symmetry": "Ag", "area_percent_of_strongest": 86, "kinetic_energy_and_motion": "O 99%; stretches Ta–O"}, {"frequency_cm-1": 645, "symmetry": "Bg", "area_percent_of_strongest": 52, "kinetic_energy_and_motion": "O 98%; stretches Ta–O"}, {"frequency_cm-1": 821, "symmetry": "Ag", "area_percent_of_strongest": 62, "kinetic_energy_and_motion": "O 98%; stretches Ta–O"}], "other_lines_cm-1": [114, 144, 167, 185, 287, 300, 416, 481, 657, 680], "optical_modes_by_where_symmetry_allows_them": {"Raman": "8Ag + 10Bg", "infrared": "7Au + 8Bu"}, "mean_electronic_permittivity": 4.5}, "structure": {"cell": {"a": 4.843, "b": 5.799, "c": 5.168, "beta": 91.31}, "sites": [["In", "2e", 0, 0.1772, 0.25], ["Ta", "2f", 0.5, 0.6733, 0.25], ["O", "4g", 0.2404, 0.1202, 0.5994], ["O", "4g", 0.2856, 0.3969, 0.0633]], "relaxed_in": "r²SCAN", "starting_structure": "a measured one from the Crystallography Open Database"}, "measured": ["The measured highest Raman-active phonon that isn't an LO mode is 829 cm⁻¹, at room temperature, by Raman scattering, on a polycrystal (Errandonea et al., arXiv:1610.06739, 2016).", "A measured frequency includes anharmonicity, which a harmonic one leaves out, and a mode that the measurement doesn't see can lie higher."], "ground_state": {"method": "r²SCAN", "program": "dft", "energy_above_hull_meV_per_atom": 0, "magnetic_order": "none"}, "notes_on_the_results": {"notes": ["Of the 18 lines, 8 are described in full. What is described has about 76% of the area, and takes in the 8 strongest.", "The line at 517 cm⁻¹ is 86% as strong as the strongest, so a small error could make them change places.", "A separate calculation of its harmonic spectrum, by frozen waves, found no imaginary mode at its own wavevectors."]}, "run_times": {"this_property": ["r²SCAN DFPT Γ-point phonons, permittivity and Born charges with their ground state (12 atoms, 72 k-points, 288-point k-mesh for the field's response in a reduced basis): 1.9 min on 16 vCPUs (AMD EPYC).", "r²SCAN DFPT Raman tensors and χ⁽²⁾ with their ground state (12 atoms, 36 k-points, 144-point k-mesh for the field's response in a reduced basis): 6.8 min on 16 vCPUs (AMD EPYC).", "Together these used 2.3 vCPU-hours."]}}